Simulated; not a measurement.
{"formula": "MgBeS2", "space_group": "Cm", "property": "Seebeck coefficient against doping and temperature", "of": {"carriers": "holes"}, "method": {"name": "Boltzmann equation at a constant relaxation time, on r²SCAN's bands with spin–orbit coupling", "program": "The DFT code and BoltzTraP2 26.3.1", "known_error": "In our only tests with gaps over 1 eV in r²SCAN, on three oxides and TiCoSb, whose gaps reach 2.2 eV, it fell short of all 14 measured coefficients, typically by a third."}, "notes": ["BoltzTraP2 interpolated the bands from 568 k-points that symmetry leaves distinct, and misses further points near the edges by about 1 meV.", "Each mass is that of one parabolic band with as many holes and the same conductivity or Seebeck coefficient.", "While one sign of carrier conducts, the coefficient depends on how the relaxation time changes with energy, and not on its length. The second set of values has scattering in proportion to the density of states, which in doped crystals missed measurements by more, nearly always falling short, and sometimes had the wrong sign.", "Doping only moves the Fermi level in the static crystal's bands, which is crude at 10²¹ per cm³. Phonon drag and polarons are left out, and whether the crystal can be so doped or so heated isn't calculated.", "The remaining notes are on the crystal's structure and ground state.", "The gap in r²SCAN is typically 20 to 30% too narrow, by our tests."], "caution": "Some of these results are doubtful; see the notes after them.", "structure": {"cell": {"a": 12.232, "b": 3.672, "c": 6.567, "beta": 99.01}, "sites": [["Mg", "2a", 0, 0, 0], ["Mg", "2a", 0.2405, 0, 0.7218], ["Be", "2a", 0.4886, 0, 0.478], ["Be", "2a", 0.7478, 0, 0.2447], ["S", "2a", 0.2009, 0, 0.0758], ["S", "2a", 0.4408, 0, 0.772], ["S", "2a", 0.6644, 0, 0.5063], ["S", "2a", 0.9237, 0, 0.3229]], "relaxed_in": "r²SCAN", "starting_structure": "a calculated one from the Alexandria database"}, "values": {"net_doping_per_cm3": [1e+18, 1e+19, 1e+20, 1e+21], "seebeck_coefficient_microvolt_per_K": {"300 K": [571, 374, 189, 64], "600 K": [678, 480, 286, 126], "900 K": [748, 550, 354, 179]}, "seebeck_coefficient_with_scattering_by_density_of_states_microvolt_per_K": {"300 K": [503, 307, 126, 16], "600 K": [601, 404, 211, 56], "900 K": [665, 467, 272, 101]}, "seebeck_coefficient_by_axis_microvolt_per_K": {"best conducting": {"300 K": [570, 373, 188, 63], "600 K": [674, 476, 282, 117], "900 K": [738, 540, 344, 166]}, "second": {"300 K": [570, 373, 187, 56], "600 K": [671, 474, 280, 121], "900 K": [743, 545, 349, 179]}, "third": {"300 K": [589, 392, 207, 133], "600 K": [777, 580, 390, 240], "900 K": [870, 672, 476, 284]}}, "conductivity_over_relaxation_time_1e18_per_ohm_m_s": {"300 K": [0.03, 0.29, 2.8, 19], "600 K": [0.022, 0.22, 2.1, 17], "900 K": [0.018, 0.18, 1.7, 15]}, "conductivity_over_relaxation_time_by_axis_1e18_per_ohm_m_s": {"best conducting": {"300 K": [0.072, 0.72, 6.7, 46], "600 K": [0.053, 0.53, 5.1, 39], "900 K": [0.041, 0.41, 4.0, 34]}, "second": {"300 K": [0.014, 0.14, 1.3, 8.6], "600 K": [0.01, 0.1, 1.0, 7.5], "900 K": [0.0081, 0.081, 0.79, 6.7]}, "third": {"300 K": [0.0023, 0.023, 0.23, 2.0], "600 K": [0.0026, 0.026, 0.27, 3.2], "900 K": [0.0036, 0.036, 0.37, 4.3]}}, "fermi_level_below_the_valence_band_top_eV": {"300 K": [-0.11, -0.05, 0.02, 0.15], "600 K": [-0.28, -0.16, -0.04, 0.12], "900 K": [-0.48, -0.31, -0.12, 0.09]}, "conductivity_mass_in_electron_masses": {"300 K": [0.95, 0.96, 1.0, 1.5], "600 K": [1.3, 1.3, 1.3, 1.7], "900 K": [1.6, 1.6, 1.6, 1.9]}, "seebeck_mass_in_electron_masses": {"300 K": [1.8, 1.8, 1.9, 2.2], "600 K": [2.1, 2.1, 2.1, 2.4], "900 K": [2.4, 2.4, 2.4, 2.7]}, "highest_power_factor_over_relaxation_time_1e10_W_per_m_K2_s": {"300 K": 10, "600 K": 27, "900 K": 48}, "doping_at_that_power_factor_per_cm3": {"300 K": 2e+20, "600 K": 7e+20, "900 K": 1e+21}, "seebeck_coefficient_at_that_power_factor_microvolt_per_K": {"300 K": 140, "600 K": 143, "900 K": 179}, "gap_of_these_bands_eV": 3.77}, "ground_state": {"method": "r²SCAN", "program": "dft", "energy_above_hull_meV_per_atom": 82, "magnetic_order": "none"}, "notes_on_the_results": {"notes": ["The bands have a gap of 3.77 eV, against a gap of 3.78 eV without spin–orbit coupling.", "Within 0.3 eV of their top, the valence bands have maxima at Γ (one valley), at Γ (one valley, 0.17 eV lower), at the zone-boundary point k = (1, 0, 0) (one valley, 0.23 eV lower) and at Γ (one valley, 0.26 eV lower). Here k is in the reciprocal axes of the conventional cell. Valleys with a barrier of under 15 meV between them count as one.", "The values without an axis are for grains of all orientations side by side. In so low a symmetry the axes are the conductivity's principal ones, which are found anew at each doping and temperature. It can conduct under 5% as well along the third as it does at best, so the coefficient there is of little use.", "The highest power factor is sought among the dopings of 10¹⁷ to 10²¹ per cm³ that give the coefficient the carriers' own sign, and leave the Fermi level within 0.5 eV of the gap. At 900 K it is still rising at one of those limits."]}, "run_times": {"this_property": ["r²SCAN+SOC single point with band energies, 3 runs (8 atoms, 72 k-points): from 12 s (bands at 80 k-points) to 23 s (bands at 268 k-points) on 16 vCPUs (AMD EPYC), summing to 53 s.", "BoltzTraP2, band interpolation and Boltzmann transport (8 atoms, 16 bands, 568 irreducible k-points): 9 s on 4 vCPUs (Intel Xeon).", "BoltzTraP2, band interpolation and search for valleys (8 atoms, 16 bands, 568 irreducible k-points): 10 s on 4 vCPUs (Intel Xeon).", "Together these used 15 vCPU-minutes."]}}